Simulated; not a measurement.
{"formula": "Pt4Cu2Ga", "space_group": "P1", "property": "electric field gradients and quadrupole couplings", "method": {"name": "r²SCAN", "program": "dft", "known_error": "These runs use's own PAW data, which differ from the ground state's."}, "notes": ["The gradients are for atoms at rest. Vzz is the tensor's principal value of largest size. A coupling is the size of eQVzz/h, for the isotope's tabulated quadrupole moment Q (Stone, IAEA, INDC(NDS)-0833, 2021). A site's number counts its element's sites in the structure's order.", "Spin–orbit coupling is left out, which can move the gradients at and beside Pt. In our tests it moved some heavy elements' by next to nothing, and Bi's in Bi₂Se₃ by over half."], "caution": "Some of these results are doubtful; see the notes after them.", "structure": {"cell": {"a": 5.445, "b": 6.186, "c": 7.074, "alpha": 114.17, "beta": 102.11, "gamma": 103.41}, "sites": [["Pt", "1a", 0, 0, 0], ["Pt", "1a", 0.0493, 0.5656, 0.7021], ["Pt", "1a", 0.1235, 0.1338, 0.45], ["Pt", "1a", 0.2256, 0.7287, 0.1624], ["Pt", "1a", 0.44, 0.4308, 0.2876], ["Pt", "1a", 0.5069, 0.0044, 0.0074], ["Pt", "1a", 0.5577, 0.5758, 0.726], ["Pt", "1a", 0.7704, 0.2718, 0.8442], ["Cu", "1a", 0.3467, 0.8408, 0.5712], ["Cu", "1a", 0.7247, 0.7107, 0.1531], ["Cu", "1a", 0.8414, 0.8438, 0.5686], ["Cu", "1a", 0.9365, 0.4338, 0.2816], ["Ga", "1a", 0.2821, 0.2928, 0.8709], ["Ga", "1a", 0.6342, 0.1438, 0.4288]], "relaxed_in": "r²SCAN", "starting_structure": "a calculated one from the Alexandria database"}, "values": {"sites": {"Pt1": {"Vzz_1e21_V_per_m2": -10.4, "asymmetry": 0.27, "Vzz_axis": "at 61° to its shortest bond (to Cu)"}, "Pt2": {"Vzz_1e21_V_per_m2": -8.34, "asymmetry": 0.03, "Vzz_axis": "at 58° to its shortest bond (to Cu)"}, "Pt3": {"Vzz_1e21_V_per_m2": -14.5, "asymmetry": 0.66, "Vzz_axis": "at 73° to its shortest bond (to Ga)"}, "Pt4": {"Vzz_1e21_V_per_m2": -7.48, "asymmetry": 0.65, "Vzz_axis": "towards a neighbouring Pt"}, "Pt5": {"Vzz_1e21_V_per_m2": -6.64, "asymmetry": 0.56, "Vzz_axis": "at 43° to its shortest bond (to Cu)"}, "Pt6": {"Vzz_1e21_V_per_m2": 10.8, "asymmetry": 0.3, "Vzz_axis": "at 33° to its shortest bond (to Ga)"}, "Pt7": {"Vzz_1e21_V_per_m2": -8.14, "asymmetry": 0.27, "Vzz_axis": "at 48° to its shortest bond (to Cu)"}, "Pt8": {"Vzz_1e21_V_per_m2": -16.0, "asymmetry": 0.31, "Vzz_axis": "at 64° to its shortest bond (to Ga)"}, "Cu1": {"Vzz_1e21_V_per_m2": -2.14, "asymmetry": 0.39, "isotope": "63Cu", "quadrupole_coupling_size_MHz": 11.4, "highest_NQR_line_MHz": 5.85}, "Cu2": {"Vzz_1e21_V_per_m2": -1.83, "asymmetry": 0.92, "isotope": "63Cu", "quadrupole_coupling_size_MHz": 9.71, "highest_NQR_line_MHz": 5.5}, "Cu3": {"Vzz_1e21_V_per_m2": 1.97, "asymmetry": 0.73, "isotope": "63Cu", "quadrupole_coupling_size_MHz": 10.5, "highest_NQR_line_MHz": 5.69}, "Cu4": {"Vzz_1e21_V_per_m2": 1.71, "asymmetry": 0.59, "isotope": "63Cu", "quadrupole_coupling_size_MHz": 9.1, "highest_NQR_line_MHz": 4.81}, "Ga1": {"Vzz_1e21_V_per_m2": -5.41, "asymmetry": 0.33, "isotope": "69Ga", "quadrupole_coupling_size_MHz": 22.4, "highest_NQR_line_MHz": 11.4}, "Ga2": {"Vzz_1e21_V_per_m2": -4.97, "asymmetry": 0.29, "isotope": "69Ga", "quadrupole_coupling_size_MHz": 20.6, "highest_NQR_line_MHz": 10.4}}}, "ground_state": {"method": "r²SCAN", "program": "dft", "energy_above_hull_meV_per_atom": 76, "magnetic_order": "none"}, "notes_on_the_results": {"notes": ["At Pt1, a coarser mesh of k-points changes the gradient by 7%.", "At Pt6, a coarser mesh of k-points changes the gradient by 6%.", "By Löwdin's projections in the DFT code, Pt3's d orbitals hold 9.09 electrons, and dxy + dx²−y² − (dxz + dyz)/2 − dz² is −0.01, with z along the axis of Vzz; Pt6's d orbitals hold 9.03 electrons, and dxy + dx²−y² − (dxz + dyz)/2 − dz² is −0.06, with z along the axis of Vzz; Pt8's d orbitals hold 9.09 electrons, and dxy + dx²−y² − (dxz + dyz)/2 − dz² is +0.05, with z along the axis of Vzz. These counts move charge from anions to cations, so they compare only between sites with like neighbours, and to about 0.03 electron. A positive imbalance makes Vzz more positive, but uneven p orbitals, which aren't counted, often outweigh it.", "The gradient at Pt1, Pt2, Pt3, Pt4, Pt5, Pt6, Pt7 and Pt8 is what is left of large parts that cancel.", "At Cu1, Cu2, Cu3, Cu4, Ga1 and Ga2, a coarser mesh of k-points may change the gradient by up to a quarter, or by 0.04 × 10²¹ V/m² where it is small.", "We haven't compared a gradient at Pt1, Pt2, Pt3, Pt4, Pt5, Pt6, Pt7 and Pt8 with measurement, so the known error doesn't cover it.", "Where the asymmetry is near 1, Vzz's sign and axis say little."]}, "run_times": {"this_property": ["r²SCAN single point with electric field gradients (14 atoms, 1,053 k-points): 2.8 min on 16 vCPUs (Intel Xeon).", "r²SCAN single point with electric field gradients on a coarser k-mesh as a check (14 atoms, 490 k-points): 44 s on 16 vCPUs (Intel Xeon).", "r²SCAN single point (14 atoms, 490 k-points): 4.1 min on 16 vCPUs (Intel Xeon).", "Together these used 2.0 vCPU-hours."]}}